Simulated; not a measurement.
{"formula": "Li3CrO4", "space_group": "Pc", "property": "orbital make-up of the electronic states", "method": {"name": "r²SCAN+U (U = 1 eV on Cr), with Löwdin's projections of the states", "program": "our DFT code", "known_error": "In our tests on eleven compounds of Cr to Ni, VASP's U, which acts on other orbitals than our DFT code's, gave the d states 1 to 9 points more of the valence edge, in one made the lowest empty state another band's, and moved the d states' centre up by up to 0.4 eV and the anion's p down by up to 0.6 in the five where those were compared, while another choice of orbitals often changes a share by 10 to 60% of itself."}, "notes": ["Our DFT code projects the states on free atoms' orbitals, made orthogonal by Löwdin's method, and our own script averages over energy, so counts and shares are approximate.", "A shell's centre is the mean energy of the middle 80% of its filled states, over all its element's atoms, and its marks are the means around their 10% and 90% points. Its count includes its share of the bonds, so a formally empty shell has one too.", "What a shell has below the lowest energy that is counted, as in the 2s bands of N, O and F, is left out, so its count can be short.", "Energies are from the valence-band top, and states are counted down to −12 eV. A shell may have gaps between its marks, so its centre is a mean and needn't be a level. Weight in a distant band can pull a mark far out, and the centre too.", "The U lowers the filled states of the shell that it acts on and raises the empty ones, so these figures depend on its size.", "The shares of the highest filled and the lowest empty state are means over any states that are degenerate with them. Those within 0.3 eV can differ, since a flatter band nearby can outweigh that state.", "The rest of the states lies in shells that aren't named, such as most elements' outer s, or in no orbital, as between the atoms. Most metals' empty p shells aren't projected on, so their neighbours' counts and shares take in part of that weight.", "The remaining notes are on the crystal's structure and ground state.", "r²SCAN+U can choose the wrong magnetic order, or give one to a crystal that really has none.", "With a U, an order of the d orbitals can distort a crystal far more than it really does."], "caution": "The crystal's structure or ground state is in some doubt; see the notes after the results.", "values": {"filled_shells": {"Cr 3d": {"electrons_per_atom": 3.9, "centre_eV": -5.0, "lower_mark_eV": -5.8, "upper_mark_eV": -1.4}, "O 2p": {"electrons_per_atom": 5.0, "centre_eV": -3.97, "lower_mark_eV": -5.6, "upper_mark_eV": -2.6}}, "shares_within_0.3_eV_of_the_valence_band_top_percent": {"Cr 3d": 47, "O 2p": 46, "the rest": 6}, "shares_within_0.3_eV_of_the_conduction_band_bottom_percent": {"Cr 3d": 57, "O 2p": 37, "the rest": 6}, "shares_of_the_highest_filled_state_percent": {"O 2p": 49, "Cr 3d": 46, "the rest": 5}, "shares_of_the_lowest_empty_state_percent": {"Cr 3d": 58, "O 2p": 33, "the rest": 9}, "other_spins_edge_below_the_valence_band_top_eV": 2.38, "other_spins_edge_above_the_conduction_band_bottom_eV": 0.9, "top_and_bottom_have_opposite_spins": false}, "structure": {"cell": {"a": 4.921, "b": 5.381, "c": 7.972, "beta": 128.1}, "sites": [["Li", "2a", 0, 0.1614, 0], ["Li", "2a", 0.2536, 0.3348, 0.7513], ["Li", "2a", 0.7453, 0.3312, 0.2461], ["Cr", "2a", 0.508, 0.1704, 0.4992], ["O", "2a", 0.1706, 0.3139, 0.2735], ["O", "2a", 0.395, 0.1298, 0.9951], ["O", "2a", 0.6288, 0.3188, 0.7242], ["O", "2a", 0.8549, 0.1785, 0.5006]], "relaxed_in": "r²SCAN+U (U = 1 eV on Cr)", "starting_structure": "a calculated one from the Materials Project"}, "ground_state": {"method": "r²SCAN+U", "program": "our DFT code", "energy_above_hull_meV_per_atom": 0, "magnetic_order": "ferromagnetic"}, "notes_on_the_results": {"notes": ["The remaining notes are on the crystal's structure and ground state.", "The crystal's structure is within 0.1 Å of space group Pmn2_1.", "The crystal's relaxation began in space group Pmn2_1 with 16 atoms in the primitive cell, and didn't keep that symmetry.", "The electrons with a U may settle in several states, and this is the lowest that a search found in this cell.", "In our tests on oxides of tetravalent or pentavalent Cr, so narrow a gap in r²SCAN with a U was typically a quarter of HSE06's. So it may be several times too narrow, though the only one that we could set against measurement was too wide."]}, "run_times": {"this_property": ["Our DFT code, r²SCAN+U single point with density of states (16 atoms, 180 k-points, 1,089-point k-mesh for the density of states, spin-polarised): 2.8 min on 16 vCPUs (Intel Xeon)."]}}